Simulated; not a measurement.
{"formula": "MnV2O4", "space_group": "P1", "property": "relaxed structure and formation energy", "method": {"name": "r²SCAN+U (U = 1.7 eV on Mn and 1 eV on V)", "program": "dft", "known_error": "On oxides and halides with a U in our tests, it missed measured formation enthalpies by 0.03 eV per atom and volumes by 1% on average. Its competing phases and elements may have used any of our builds. Put on one zero, their energies agreed within 0.13 meV per atom in nine of ten, but about one magnetic run in fifty ended in another state."}, "notes": ["A learned potential took the relaxation's first steps, and DFT finished it. No distortion of lower symmetry was looked for, except any that an order of spins or orbitals brings, so the crystal may be unstable against one.", "The hull is built from a list of measured and predicted phases of these elements, in the same method. Most of those were relaxed by a learned potential and then loosely by DFT, which in a few left the potential's cell as it was.", "The energies of the metals with a U, and of O₂, F₂ and Cl₂, each have a shift that is fitted to measured formation enthalpies.", "A label such as Mn1 counts that element's sites, in the structure's order.", "The formation energy is relative to Mn's fitted energy, V's fitted energy and O₂'s fitted energy.", "In our tests on oxides, the gap in r²SCAN with a U missed measured ones by 0.5 eV on average, and was about as often too wide as too narrow.", "r²SCAN+U can choose the wrong magnetic order, or give one to a crystal that really has none.", "With a U, an order of the d orbitals can distort a crystal far more than it really does."], "caution": "Some of these results are doubtful; see the notes after them.", "structure": {"cell": {"a": 6.011, "b": 6.012, "c": 20.118, "alpha": 90.55, "beta": 98.01, "gamma": 119.77}, "sites": [["Mn", "1a", 0, 0, 0], ["Mn", "1a", 0.0003, 0.5068, 0.5026], ["Mn", "1a", 0.1942, 0.1073, 0.2845], ["Mn", "1a", 0.3782, 0.1919, 0.5642], ["Mn", "1a", 0.5011, 0.7576, 0.2505], ["Mn", "1a", 0.5031, 0.2499, 0.7523], ["Mn", "1a", 0.6896, 0.3469, 0.0316], ["Mn", "1a", 0.8773, 0.9358, 0.815], ["V", "1a", 0.1893, 0.5906, 0.7829], ["V", "1a", 0.3783, 0.692, 0.0659], ["V", "1a", 0.4348, 0.2224, 0.1585], ["V", "1a", 0.4374, 0.7189, 0.6597], ["V", "1a", 0.4386, 0.4671, 0.908], ["V", "1a", 0.4393, 0.9685, 0.9082], ["V", "1a", 0.4395, 0.9753, 0.4092], ["V", "1a", 0.4413, 0.4813, 0.4097], ["V", "1a", 0.6906, 0.8505, 0.5354], ["V", "1a", 0.8767, 0.4456, 0.3153], ["V", "1a", 0.9334, 0.9754, 0.4089], ["V", "1a", 0.938, 0.2201, 0.6579], ["V", "1a", 0.9378, 0.4664, 0.907], ["V", "1a", 0.9377, 0.7207, 0.6583], ["V", "1a", 0.9409, 0.2228, 0.1583], ["V", "1a", 0.9414, 0.7288, 0.1585], ["O", "1a", 0.0292, 0.0229, 0.5968], ["O", "1a", 0.0557, 0.5313, 0.1024], ["O", "1a", 0.0595, 0.529, 0.6051], ["O", "1a", 0.063, 0.2806, 0.3532], ["O", "1a", 0.0667, 0.0364, 0.1033], ["O", "1a", 0.074, 0.8009, 0.3536], ["O", "1a", 0.0834, 0.7603, 0.8484], ["O", "1a", 0.0852, 0.315, 0.8491], ["O", "1a", 0.2891, 0.8713, 0.7156], ["O", "1a", 0.298, 0.386, 0.2133], ["O", "1a", 0.2989, 0.9264, 0.2135], ["O", "1a", 0.3025, 0.4281, 0.7168], ["O", "1a", 0.3127, 0.6572, 0.9697], ["O", "1a", 0.3146, 0.1678, 0.4605], ["O", "1a", 0.3328, 0.1665, 0.9607], ["O", "1a", 0.3507, 0.6781, 0.47], ["O", "1a", 0.5258, 0.7595, 0.8479], ["O", "1a", 0.5602, 0.2939, 0.3519], ["O", "1a", 0.5605, 0.7851, 0.355], ["O", "1a", 0.5691, 0.2803, 0.853], ["O", "1a", 0.5708, 0.0077, 0.5989], ["O", "1a", 0.5725, 0.0498, 0.1015], ["O", "1a", 0.5723, 0.5298, 0.1018], ["O", "1a", 0.5851, 0.5665, 0.6015], ["O", "1a", 0.7881, 0.1281, 0.4665], ["O", "1a", 0.7962, 0.1651, 0.961], ["O", "1a", 0.7957, 0.63, 0.961], ["O", "1a", 0.8041, 0.6905, 0.4689], ["O", "1a", 0.815, 0.4149, 0.2182], ["O", "1a", 0.8169, 0.9127, 0.7114], ["O", "1a", 0.8388, 0.9267, 0.2135], ["O", "1a", 0.8511, 0.4201, 0.7187]], "relaxed_in": "r²SCAN+U (U = 1.7 eV on Mn and 1 eV on V)", "before_relaxation": {"source": "a calculated one from the Materials Project", "space_group": "R3m", "cell": {"a": 6.035, "c": 60.439}, "sites": [["Mn", "3a", 0, 0, 0], ["Mn", "3a", 0, 0, 0.063], ["Mn", "3a", 0, 0, 0.1576], ["Mn", "3a", 0, 0, 0.2496], ["Mn", "3a", 0, 0, 0.3136], ["Mn", "3a", 0, 0, 0.4064], ["Mn", "3a", 0, 0, 0.5632], ["Mn", "3a", 0, 0, 0.8128], ["V", "3a", 0, 0, 0.5014], ["V", "3a", 0, 0, 0.6577], ["V", "3a", 0, 0, 0.7512], ["V", "3a", 0, 0, 0.9092], ["V", "9b", 0.161, 0.839, 0.8659], ["V", "9b", 0.1641, 0.8359, 0.6154], ["V", "9b", 0.1662, 0.8338, 0.1156], ["V", "9b", 0.1686, 0.8314, 0.365], ["O", "3a", 0, 0, 0.0975], ["O", "3a", 0, 0, 0.2156], ["O", "3a", 0, 0, 0.3477], ["O", "3a", 0, 0, 0.4687], ["O", "3a", 0, 0, 0.5975], ["O", "3a", 0, 0, 0.7187], ["O", "3a", 0, 0, 0.8472], ["O", "3a", 0, 0, 0.9659], ["O", "9b", 0.1506, 0.8494, 0.6787], ["O", "9b", 0.153, 0.847, 0.9299], ["O", "9b", 0.1625, 0.8375, 0.4294], ["O", "9b", 0.1647, 0.8353, 0.1805], ["O", "9b", 0.1791, 0.8209, 0.0494], ["O", "9b", 0.1804, 0.8196, 0.8004], ["O", "9b", 0.1853, 0.8147, 0.3023], ["O", "9b", 0.1873, 0.8127, 0.5534]]}}, "values": {"formation_energy_eV_per_atom": -2.385, "energy_above_hull_meV_per_atom": 33, "band_gap_eV": 0.79, "gap_is_direct": false, "least_direct_gap_eV": 0.84, "density_g_per_cm3": 4.71, "volume_Å3_per_atom": 11.11, "magnetic_order": "ferrimagnetic", "kind_of_order_is_decided_in_this_method": true, "net_moment_μB_per_formula_unit": 0.0, "dimensions_of_bonding": 3, "is_polar": true, "nearest_neighbours_Å": {"V–O": 1.91, "Mn–O": 2.0}, "neighbours": {"Mn1, Mn2, Mn4, Mn5, Mn6 and Mn8": "4 O at 2.00 to 2.07 Å [MnO₄ tetrahedron, angles 106 to 113°]", "Mn3 and Mn7": "6 O at 2.12 to 2.20 Å [MnO₆ octahedron, angles 81 to 98°]", "V1, V3, V4, V5, V6, V7, V8, V9, V11, V12, V13, V14, V15 and V16": "6 O at 1.97 to 2.14 Å [VO₆ octahedron, angles 82 to 98°]", "V2 and V10": "4 O at 1.91 to 1.95 Å [VO₄ tetrahedron, angles 106 to 113°]", "O1, O2, O4, O6, O7, O8, O9, O12, O14, O16, O17, O18, O19, O21, O22, O23, O24, O25, O28, O30 and O32": "3 V at 1.92 to 2.11 Å and 1 Mn at 2.03 to 2.20 Å", "O3, O5 and O20": "3 V at 2.00 to 2.09 Å and 1 Mn at 2.00 to 2.05 Å", "O10, O11, O15, O26, O27 and O31": "2 V at 1.97 to 2.01 Å and 2 Mn at 2.01 to 2.15 Å", "O13 and O29": "4 V at 1.91 to 2.14 Å"}, "shortest_distances_of_other_pairs_Å": {"V–V": 2.97, "Mn–V": 3.01, "Mn–Mn": 3.52}, "lowest_mixture_of_other_formulas": [{"formula": "V2O3", "space_group": "C2/c", "share_of_atoms": 0.714, "formation_energy_eV_per_atom": -2.517, "structure_is_from": "the Materials Project"}, {"formula": "MnO", "space_group": "Fm-3m", "share_of_atoms": 0.286, "formation_energy_eV_per_atom": -1.97, "structure_is_from": "the Materials Project"}], "energy_above_that_mixture_meV_per_atom": -25}, "measured": ["Measured on MnV2O4 (cubic spinel, Fd-3m): density 4.76 g/cm³ (pycnometry).", "Measured on MnV2O4 (spinel, Fd-3m): saturation moment per atom 0.3 μB.", "Measured on MnV2O4 (spinel, Fd-3m): saturation moment per atom 0.293 μB (4 K).", "Measured on MnV2O4 (spinel, Fd-3m): saturation moment per atom 0.3 μB (4.2 K).", "Measured on MnV2O4 (Fd-3m): volume 11.04 Å³/atom (diffraction)."], "notes_on_the_results": {"notes": ["The crystal's relaxation began in space group R3m with 56 atoms in the primitive cell, and didn't keep that symmetry.", "Through its 4 to 6 O, each Mn shares edges with 0 to 6 V, and corners with 0 to 3 Mn (Mn–O–Mn 116 to 118°) and 3 to 12 V. Through its 4 to 6 O, each V shares edges with 0 to 2 Mn and 0 to 6 V, and corners with 3 to 6 Mn and 0 to 9 V (V–O–V 124 to 128°).", "The crystal lies 33 meV per atom above another structure of this formula, one from the Materials Project in space group I4_1/a. That structure has a formation energy of −2.418 eV per atom and 11.2 Å³ per atom, and is listed with 14 atoms in its primitive cell. On its own mesh of k-points, that structure's gap is 1.4 eV in r²SCAN+U (a full calculation may find another magnetic order, and a gap that differs by about 1 eV).", "Its opposed Mn and V moments are equal, as in an antiferromagnet, and it counts as ferrimagnetic only because no symmetry relates their sites.", "Occupations of the d shells' natural orbitals, out of 1 for each spin, with U = 1.7 eV on Mn and 1 eV on V: Mn8, majority 1.00 × 2, 0.99, 0.98 × 2 and minority 0.08, 0.07 × 2, 0.03 × 2; Mn1, majority 1.00, 0.99, 0.98 × 3 and minority 0.08 × 3, 0.04 × 2; Mn3, majority 0.99 × 4, 0.98 and minority 0.11 × 2, 0.04 × 2, 0.03; Mn4, majority 1.00, 0.99 × 2, 0.98 × 2 and minority 0.08 × 2, 0.07, 0.03 × 2. Other sites are left out.", "The electrons with a U may settle in several states, and this is the lowest that a search found in this cell. The orbitals with a U have less symmetry than the starting structure, and the atoms were free to follow.", "The band gap is indirect, from the zone-boundary point k = (0.5, 0, 0) to the zone-boundary point k = (0, 0.5, −0.5). Both edges of the gap belong to the spin of the positive moments. The least direct gap within one spin lies at a point near k = (0.01, −0.32, 0.32). Here k is in the reciprocal axes of the conventional cell."]}, "run_times": {"relaxation_and_ground_state": ["The learned potential PET-OMat, first guess at the structure, which DFT may not use (56 atoms): 18 s on 4 vCPUs (AMD EPYC).", "r²SCAN+U single point (56 atoms, 16 k-points, spin-polarised): 75 s on 16 vCPUs (Intel Xeon).", "r²SCAN+U search for the lowest filling of the orbitals, 3 runs (56 atoms, spin-polarised, light settings): from 2.3 min to 80 min (both of those: 9 k-points) on 16 vCPUs (Intel Xeon), summing to 2.6 h.", "r²SCAN+U single point, 66 runs (spin-polarised): from 27 s (56 atoms, 9 k-points, light settings) to 18 min (112 atoms, 25 k-points, light settings) on 16 vCPUs, summing to 5.0 h.", "r²SCAN+U relaxation, 6 runs (spin-polarised): from 4.2 min (56 atoms, 60 k-points, 2 steps) to 32 min (112 atoms, 25 k-points, 7 steps) on 16 vCPUs (Intel Xeon), summing to 88 min.", "r²SCAN+U single point with band energies, 2 runs (56 atoms, 72 k-points, spin-polarised): 5.5 min (bands at 44 k-points) and 5.6 min (bands at 131 k-points) on 16 vCPUs (Intel Xeon).", "Together these used 148 vCPU-hours."]}}